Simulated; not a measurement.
{"formula": "Ti2IrPdAl2", "space_group": "P-6m2", "property": "optical response and colour of a metal", "method": {"name": "r²SCAN", "program": "dft", "known_error": "In our tests on 21 metals, its reflectance near 633 nm missed the measured one by 4 percentage points in the median, but by 19 to 28 in copper, TiN and AuAl₂, and in an earlier test by 38 in VN."}, "notes": ["The spectrum is that of independent particles, without local fields or spin–orbit coupling. The free electrons' damping isn't calculated, but taken as 0.1 eV. The transitions between bands are smeared by 0.1 eV, and their lifetimes, which would smooth peaks and dips, are left out.", "A reflectance is a flat surface's at normal incidence, and the colour is that of its mirror reflection in daylight. They and ε are means over polarisations. The film is free-standing and has that mean ε, and the sunlight is AM1.5G. The sphere is far smaller than the wavelength, and a value for a range is a mean over photon energy.", "These are the figures of the magnetic order that is given, and can change much with that order. The plasma energy and colour can be far off if the moments are false.", "The lowest plasmon is taken as the first energy at which ε₁ rises through zero with an ε₂ under 2, or under 5 if that zero is sharp. The strongest peak of energy loss can lie far higher. Over 8 eV ε₁ often grazes zero, so the plasmon can be many eV wide, and another zero could have counted. Its energy hasn't been tested against measurement."], "caution": "The crystal's structure or ground state is in some doubt; see the notes after the results.", "values": {"unscreened_plasma_energy_of_free_electrons_eV": 3.34, "least_unscreened_plasma_energy_over_polarisations_eV": 3.08, "polarisation_of_plasmon_and_onset": "across c", "lowest_plasmon_eV": 18.47, "interband_onset_eV": null, "reflectance_percent": {"450 nm": 55, "550 nm": 57, "633 nm": 58, "650 nm": 58}, "permittivity_at_633_nm": {"ε1": -3.8, "ε2": 23}, "interband_ε2": {"0.5 eV": 92, "0.75 eV": 71, "1 eV": 42, "1.25 eV": 31, "1.5 eV": 26, "2 eV": 23, "3 eV": 10, "5 eV": 8.8}, "plasmonic_quality_−ε1/ε2_at_633_nm": 0.17, "colour_CIELAB": {"L*": 80, "a*": 0, "b*": 3, "C*": 3}, "sunlight_absorbed_by_an_opaque_piece_percent": 40, "daylight_through_a_10_nm_film_percent": 23, "width_of_hyperbolic_range_eV": 0.0, "absorption_of_a_small_sphere_in_water_um2_per_um3": {"400 to 700 nm": 16, "700 to 1350 nm": 5.0}, "mean_interband_ε2_from_800_to_2500_nm": 51}, "structure": {"cell": {"a": 4.417, "c": 5.34}, "sites": [["Ti", "2g", 0, 0, 0.2383], ["Ir", "1c", "1/3", "2/3", 0], ["Pd", "1f", "2/3", "1/3", 0.5], ["Al", "1d", "1/3", "2/3", 0.5], ["Al", "1e", "2/3", "1/3", 0]], "relaxed_in": "r²SCAN", "starting_structure": "a calculated one from the Open Quantum Materials Database"}, "ground_state": {"method": "r²SCAN", "program": "dft", "energy_above_hull_meV_per_atom": 82, "magnetic_order": "antiferromagnetic"}, "notes_on_the_results": {"notes": ["The free electrons' plasma energy is 3.34 eV (3.5 across c and 3.1 along c). The plasmon is given for light polarised across c, where the crystal conducts best. That polarisation's ε₁ first rises through zero at 1.43 eV, but with an ε₂ of 21 that is too damped to count as a plasmon. The lowest zero that is sharp, or has little loss, is the plasmon at 18.47 eV.", "Up to 8 eV, the mean ε₂ of the transitions between bands has a local peak of 12 at 4.4 eV. For light polarised across c, the ε₂ of the transitions between bands is already over 1 at 0.3 eV, the lowest energy that is looked at, so no onset is given. A clear window, in which it stays under 1 just above the plasmon, is looked for only where the plasmon lies under 5 eV.", "At 633 nm, by axis, ε is −0.25 + 19i across c and −11 + 32i along c. Depending on the polarisation, it reflects 53% across c and 68% along c, a contrast of 15 points.", "The absorption of a small sphere of it in water has no strong, clear peak between 0.5 and 5 eV, but rises to 57 μm² per μm³ by 5 eV. The sphere's plasmon needs ε₁ near −3.5 and a small ε₂.", "From 2.85 eV to 3.59 eV, ε₁ is negative for one polarisation and positive for another, and that is the widest of several such stretches. But to count as hyperbolic it has to be larger in size than ε₂ in both, and no such range is 0.05 eV wide. Within that stretch it comes nearest at 3.04 eV, where ε is 2.9 + 12i across c and −4.4 + 8.6i along c.", "The remaining notes are on the crystal's structure and ground state.", "DFT often gives a metal weak moments that the real one lacks, so this one's may not be real."]}, "run_times": {"this_property": ["r²SCAN single point with independent-particle optics (12 atoms, 605 k-points, 163 bands, k·p interpolation between the k-points, spin-polarised): 75 s on 16 vCPUs (AMD EPYC)."]}}